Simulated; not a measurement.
{"formula": "C", "crystal": "diamond", "space_group": "Fd-3m", "property": "how much a point defect lowers the lattice thermal conductivity", "of": {"defect": "Mo on C's site", "site": "8a (0.125, 0.125, 0.125)", "charge": 1, "unpaired_electrons": 1, "guest's_distance_from_that_site_in_r²SCAN_Å": 0.0, "masses_amu": {"Mo": 96.0, "C": 12.0}, "1e20_per_cm3_as_percent_of_the_atoms": 0.056}, "series": ["Defects on C's site in diamond, at a charge of +1, as scatterers of heat", "Mo on C's site in diamond, at each charge, as a scatterer of heat", "Mo on C's site in different crystals, at a charge of +1, as a scatterer of heat"], "method": {"programs": "VASP 6.6.1 for the forces, phono3py 4.13 for three-phonon scattering and the Boltzmann equation, FourPhonon 1.3 for four-phonon scattering, and our own scripts for the sum over the three lowest branches, isotope scattering (by Tamura's formula), relaxations, force constants and T-matrix", "steps": ["The defect's spin and starting structure were taken from a separate search of ours in VASP, among several structures. By that search's energies in r²SCAN, set against HSE06's band edges, this is its stable charge for Fermi levels from 0.26 to 0.88 eV above the valence-band top, in a gap of 5.3 eV.", "It was relaxed in r²SCAN in supercells of 64 and 216 sites, and from r²SCAN's structure in HSE06 and in PBEsol in 64, each at that method's own lattice constants, in a uniform background charge, with its spin held. Since one k-point can distort a defect in the small supercell, r²SCAN relaxed it there with 4 symmetric ones, and the force that one alone then leaves was taken out of the other two methods' relaxations. Its distances and stretching constants are given for the large supercell in r²SCAN, and for the small one in the other two. ", "In each of those, force constants were calculated for the guest and its first neighbours, and for any far-moved or spin-bearing atoms and their neighbours, by moves of ±0.02 Å, with symmetry used for equivalent atoms. In r²SCAN's small supercell that was done for the nearest 17 atoms, out to about the second neighbours, and every method takes the outer ones' part from there. HSE06 and PBEsol take the change from the small supercell to the large one from r²SCAN. Further out, to about 7 Å, the change in the force constants comes from the defect's strain and the pure crystal's third-order constants.", "Each phonon's rate of scattering is the T-matrix's, which holds to all orders for one defect in an endless crystal (after Mingo and others, 2010). It's averaged over the defect's orientations, multiplied by the concentration, and added to the phonon's other rates. A rate that is given for a frequency is a weighted mean over the phonons within about 12% of it, each scaled to it as the fourth power (or within about 20% and as the square, for the pure crystal's). So near a sharp resonance it can be far from the rate at that very frequency. Mass and bonds interfere, so their separate parts don't add up to the whole. A resonance here is a frequency at which one scattering channel's phase shift rises through an odd multiple of π/2, where that channel scatters as strongly as it can. It may be sharp or very broad, and is counted only if the shift goes on by at least 0.1π before it falls back. The shifts are found with the crystal's spectrum smoothed over about 0.2% of its highest frequency, so a resonance that needs a sharper feature of that spectrum, such as a flat band's edge, isn't counted. In 200 tests on coarser grids of frequencies and wavevectors, 96% gave the same result within 3%. In the others the lowest resonance moved by up to 60%, or was found on only one grid.", "The pure crystal was relaxed in each method, at 0 K and with no thermal expansion. HSE06's was relaxed in r²SCAN with the hybrid's change in the forces and stress added, as found in a supercell of 64 atoms.", "Its harmonic force constants come from moving each atom by ±0.02 Å, in r²SCAN in a supercell of 216 atoms. HSE06's and PBEsol's are those, plus the method's own difference from r²SCAN in 64 atoms. Each supercell has one k-point, away from Γ, and a cutoff of 420 eV.", "Its third- and fourth-order constants were fitted to the forces in small, randomly shaken supercells, in r²SCAN and in PBEsol. HSE06 has no fit of its own. It takes r²SCAN's, with the third order multiplied by 1.06, the ratio of the two methods' cubic forces in one shaken supercell.", "The conductivity is the lattice's alone, with three-phonon, four-phonon and natural isotope scattering, and is a mean over directions unless one is named. Relaxation times were summed over a mesh of 29,791 wavevectors, except in the three lowest branches, which our own script summed over 6,000 distinct ones that crowd towards Γ. There the three- and four-phonon rates are interpolated, with the three-phonon ones near Γ calculated on meshes two and four times as fine. For longer waves than were calculated, both are taken to fall as the square of the frequency. What the full solution of the Boltzmann equation adds to the relaxation times' result was taken from a mesh of 9,261 wavevectors, and the tunnelling between branches was added."], "known_error": "This method missed our pass mark against measurements at 300 K. For 11 impurities that give few free carriers, r²SCAN's added thermal resistivity is typically off by a factor of 1.6, either way, where the mark was 1.5. The worst three are off by 2.5 to 3, and the conductivity itself typically by 22%. Of 21 pairs of their samples that differ clearly, 15 are in the right order. A twelfth impurity gave no result. It's much worse for dopants that give free carriers. For five in Si, 3C-SiC and GaN, the measured added resistivity is typically four times r²SCAN's, and can be far more, probably because the carriers' own scattering is left out. So these values aren't those of a crystal with that many free carriers. The change in the force constants is cut off beyond the nearest atoms, in every method alike. Against r²SCAN's own forces for a frozen sound wave, on ten dopants, that put the bonds' part of the scattering off by about 10% in the middle of the acoustic band, and by a typical factor of 1.5 (2.7 at worst) at the lowest frequencies tested, either way. Against published calculations of 12 defects, r²SCAN's added resistivity is within 40% for nine. For three shallow dopants it's about two to four times smaller than theirs, which we haven't explained."}, "results": {"r²SCAN": {"mean_conductivity_at_300_K_without_free_carriers_W_per_m_K": {"pure": 2250, "1e17 per cm³": 2220, "1e18 per cm³": 2000, "1e19 per cm³": 1200, "1e20 per cm³": 342, "1e21 per cm³": 77.0}, "defects_per_cm3_that_lower_it_by": {"a tenth": 8.5e+17, "half": 1.2e+19}, "with_1e20_defects_per_cm3": {"fall_at_300_K_percent": 85, "added_thermal_resistivity_at_300_K_m_K_per_kW": 2.5, "conductivity_at_300_K_with_part_of_the_scattering_W_per_m_K": {"the change of mass alone": 532, "the change of the bonds alone": 378}, "other_conductivities_W_per_m_K": {"at 200 K": {"pure": 4770, "with_defects": 401}, "at 400 K": {"pure": 1540, "with_defects": 346}, "at 600 K": {"pure": 964, "with_defects": 333}, "with boundaries that limit free paths to 20 nm, at 300 K": {"pure": 77.9, "with_defects": 58.3}, "with boundaries that limit free paths to 100 nm, at 300 K": {"pure": 314, "with_defects": 141}, "with boundaries that limit free paths to 1000 nm, at 300 K": {"pure": 1220, "with_defects": 231}}, "below_which_half_of_the_heat_is_carried_by_relaxation_times_at_300_K": {"frequency_THz": {"pure": 14}, "free_path_nm": {"pure": 500}}, "mean_scattering_rates_of_phonons_at_300_K_per_ns": {"4 THz": {"by_the_defects": 98, "by_their_mass_alone": 3.3, "by_their_bonds_alone": 14, "in_the_pure_crystal": 4.3}, "6 THz": {"by_the_defects": 200, "by_their_mass_alone": 40, "by_their_bonds_alone": 490, "in_the_pure_crystal": 8.7}, "8 THz": {"by_the_defects": 62, "by_their_mass_alone": 610, "by_their_bonds_alone": 150, "in_the_pure_crystal": 13}, "12 THz": {"by_the_defects": 170, "by_their_mass_alone": 140, "by_their_bonds_alone": 360, "in_the_pure_crystal": 19}, "16 THz": {"by_the_defects": 220, "by_their_mass_alone": 65, "by_their_bonds_alone": 220, "in_the_pure_crystal": 21}, "24 THz": {"by_the_defects": 140, "by_their_mass_alone": 76, "by_their_bonds_alone": 130, "in_the_pure_crystal": 40}}}, "the_guest's_neighbours": [{"to": "4 C", "distance_Å": 1.86, "stretching_constant_eV_per_Å2": 31.3}], "C's_neighbours_in_the_pure_crystal": [{"to": "4 C", "distance_Å": 1.54, "stretching_constant_eV_per_Å2": 13.8}], "principal_stiffnesses_against_moving_that_atom_alone_eV_per_Å2": {"Mo": [39.2, 39.2, 44.4], "C in the pure crystal": [46.2, 46.2, 46.2]}}, "HSE06": {"mean_conductivity_at_300_K_without_free_carriers_W_per_m_K": {"pure": 2510, "1e17 per cm³": 2470, "1e18 per cm³": 2220, "1e19 per cm³": 1310, "1e20 per cm³": 348, "1e21 per cm³": 68.4}, "defects_per_cm3_that_lower_it_by": {"a tenth": 8e+17, "half": 1.1e+19}, "with_1e20_defects_per_cm3": {"fall_at_300_K_percent": 86, "added_thermal_resistivity_at_300_K_m_K_per_kW": 2.5, "conductivity_at_300_K_with_part_of_the_scattering_W_per_m_K": {"the change of mass alone": 572, "the change of the bonds alone": 374}, "other_conductivities_W_per_m_K": {"at 200 K": {"pure": 5440, "with_defects": 355}, "at 400 K": {"pure": 1700, "with_defects": 366}, "at 600 K": {"pure": 1060, "with_defects": 362}, "with boundaries that limit free paths to 20 nm, at 300 K": {"pure": 79.3, "with_defects": 59.9}, "with boundaries that limit free paths to 100 nm, at 300 K": {"pure": 323, "with_defects": 148}, "with boundaries that limit free paths to 1000 nm, at 300 K": {"pure": 1300, "with_defects": 248}}, "below_which_half_of_the_heat_is_carried_by_relaxation_times_at_300_K": {"frequency_THz": {"pure": 14}, "free_path_nm": {"pure": 580}}, "mean_scattering_rates_of_phonons_at_300_K_per_ns": {"4 THz": {"by_the_defects": 25, "by_their_mass_alone": 3.1, "by_their_bonds_alone": 150, "in_the_pure_crystal": 3.3}, "6 THz": {"by_the_defects": 120, "by_their_mass_alone": 35, "by_their_bonds_alone": 160, "in_the_pure_crystal": 6.9}, "8 THz": {"by_the_defects": 53, "by_their_mass_alone": 540, "by_their_bonds_alone": 76, "in_the_pure_crystal": 11}, "12 THz": {"by_the_defects": 160, "by_their_mass_alone": 150, "by_their_bonds_alone": 340, "in_the_pure_crystal": 17}, "16 THz": {"by_the_defects": 220, "by_their_mass_alone": 67, "by_their_bonds_alone": 220, "in_the_pure_crystal": 19}, "24 THz": {"by_the_defects": 140, "by_their_mass_alone": 75, "by_their_bonds_alone": 130, "in_the_pure_crystal": 38}}}, "the_guest's_neighbours": [{"to": "4 C", "distance_Å": 1.84, "stretching_constant_eV_per_Å2": 32.8}], "C's_neighbours_in_the_pure_crystal": [{"to": "4 C", "distance_Å": 1.53, "stretching_constant_eV_per_Å2": 15.6}], "principal_stiffnesses_against_moving_that_atom_alone_eV_per_Å2": {"Mo": [39.0, 39.0, 44.1], "C in the pure crystal": [48.9, 48.9, 48.9]}}, "PBEsol": {"mean_conductivity_at_300_K_without_free_carriers_W_per_m_K": {"pure": 2220, "1e17 per cm³": 2180, "1e18 per cm³": 1980, "1e19 per cm³": 1190, "1e20 per cm³": 321, "1e21 per cm³": 60.4}, "defects_per_cm3_that_lower_it_by": {"a tenth": 8.8e+17, "half": 1.2e+19}, "with_1e20_defects_per_cm3": {"fall_at_300_K_percent": 86, "added_thermal_resistivity_at_300_K_m_K_per_kW": 2.7, "conductivity_at_300_K_with_part_of_the_scattering_W_per_m_K": {"the change of mass alone": 533, "the change of the bonds alone": 343}, "other_conductivities_W_per_m_K": {"at 200 K": {"pure": 4770, "with_defects": 315}, "at 400 K": {"pure": 1510, "with_defects": 339}, "at 600 K": {"pure": 934, "with_defects": 331}, "with boundaries that limit free paths to 20 nm, at 300 K": {"pure": 79.5, "with_defects": 59.7}, "with boundaries that limit free paths to 100 nm, at 300 K": {"pure": 319, "with_defects": 145}, "with boundaries that limit free paths to 1000 nm, at 300 K": {"pure": 1210, "with_defects": 238}}, "below_which_half_of_the_heat_is_carried_by_relaxation_times_at_300_K": {"frequency_THz": {"pure": 14}, "free_path_nm": {"pure": 490}}, "mean_scattering_rates_of_phonons_at_300_K_per_ns": {"4 THz": {"by_the_defects": 25, "by_their_mass_alone": 3.6, "by_their_bonds_alone": 740, "in_the_pure_crystal": 4.1}, "6 THz": {"by_the_defects": 110, "by_their_mass_alone": 45, "by_their_bonds_alone": 93, "in_the_pure_crystal": 8.2}, "8 THz": {"by_the_defects": 57, "by_their_mass_alone": 660, "by_their_bonds_alone": 70, "in_the_pure_crystal": 13}, "12 THz": {"by_the_defects": 170, "by_their_mass_alone": 130, "by_their_bonds_alone": 310, "in_the_pure_crystal": 19}, "16 THz": {"by_the_defects": 220, "by_their_mass_alone": 63, "by_their_bonds_alone": 210, "in_the_pure_crystal": 22}, "24 THz": {"by_the_defects": 130, "by_their_mass_alone": 79, "by_their_bonds_alone": 120, "in_the_pure_crystal": 42}}}, "the_guest's_neighbours": [{"to": "4 C", "distance_Å": 1.85, "stretching_constant_eV_per_Å2": 31.3}], "C's_neighbours_in_the_pure_crystal": [{"to": "4 C", "distance_Å": 1.54, "stretching_constant_eV_per_Å2": 14.2}], "principal_stiffnesses_against_moving_that_atom_alone_eV_per_Å2": {"Mo": [38.1, 38.1, 43.1], "C in the pure crystal": [45.1, 45.1, 45.1]}}}, "structure": {"host": {"cell_in_Å": {"r²SCAN": {"a": 3.561}, "HSE06": {"a": 3.543}, "PBEsol": {"a": 3.555}}, "sites_in_r²SCAN": [["C", "8a", 0.125, 0.125, 0.125]], "origin_choice": 2, "starting_structure": "a measured one from the Crystallography Open Database"}, "the_guest's_place_in_r²SCAN_as_fractions_of_the_cell": [0.125, 0.125, 0.125], "nearby_atoms_in_r²SCAN_in_Å_from_the_guest_with_x_along_a_and_y_in_the_plane_of_a_and_b": [["Mo", 0.0, 0.0, 0.0], ["C", 1.1, -1.06, 1.06], ["C", 1.1, 1.06, -1.06], ["C", -1.1, 1.06, 1.06], ["C", -1.1, -1.06, -1.06], ["C", -0.01, 1.81, 1.81], ["C", -0.01, -1.81, -1.81], ["C", 0.01, 1.81, -1.81], ["C", 0.01, -1.81, 1.81], ["C", -1.85, -1.83, -0.01], ["C", -1.85, 0.01, 1.83], ["C", 1.85, 1.83, -0.01], ["C", 1.85, 0.01, -1.83], ["C", -1.85, -0.01, -1.83], ["C", -1.85, 1.83, 0.01], ["C", 1.85, -1.83, 0.01], ["C", 1.85, -0.01, 1.83]]}, "notes": {"on all the methods": ["These values are for this defect alone, spread at random, with no clusters or precipitates. The higher concentrations may be far more than the crystal can dissolve.", "A charged defect comes with free carriers or with other defects that balance its charge, and their own scattering is left out, as is any heat that carriers conduct. For a shallow dopant, the free carriers can scatter more than the dopant does.", "Scattering by the defect's spin, or by its hopping between equivalent distortions, is left out.", "Spin–orbit coupling is left out.", "In r²SCAN, the added resistivity at 1e20 per cm³ changes by 1% without the finest mesh of wavevectors, by relaxation times, and by 1.9% if the second neighbours' own force constants come from the strain alone.", "The pure crystal's own force constants and scattering rates were calculated once beforehand, in 65 core-hours, which the runs below leave out.", "VASP prints its BRMIX warning once in a charged cell's first, rough run, since that starts from neutral atoms' density. That one is harmless."], "on r²SCAN": ["Left free, it lost some of the symmetry of r²SCAN's structure in the small supercell, but gained only 7 meV by that. The single k-point lacks that symmetry too and is the likely cause, so it was relaxed again with the symmetry held, and that is the structure used."], "on HSE06": ["One distortion of the atoms around the defect is nearly unstable, with 4.5% of its stiffness in the pure crystal. Small errors in the force constants then matter much, so these values are rough."], "on PBEsol": ["One distortion of the atoms around the defect is nearly unstable, with 3.8% of its stiffness in the pure crystal. Small errors in the force constants then matter much, so these values are rough.", "Its highest filled level lies only 0.13 eV below the lowest empty one of that spin. The force constants are sensitive to that gap, and phonons may also scatter by exciting the electrons, which is left out.", "Left free, it lost some of the symmetry of r²SCAN's structure in the small supercell, but gained under 1 meV by that. The single k-point lacks that symmetry too and is the likely cause, so it was relaxed again with the symmetry held, and that is the structure used."]}, "run_times": ["r²SCAN relaxation in VASP, 3 runs (64 to 216 atoms): 415 to 1,314 s each on 32 vCPUs (AMD EPYC, Intel Xeon).", "r²SCAN relaxation in VASP (64 atoms): 55 s on 16 vCPUs (Intel Xeon).", "r²SCAN force constants in VASP (64 atoms): 886 s on 16 vCPUs (AMD EPYC).", "the change in the force constants, and the supercell's stability, 5 runs: 2 to 3 s each on 4 vCPUs (AMD EPYC).", "r²SCAN force constants in VASP, 5 runs (216 atoms): 796 to 1,478 s each on 32 vCPUs (AMD EPYC, Intel Xeon).", "the change in the force constants, matched between the supercells, 3 runs: 1 to 2 s each on 4 vCPUs (Intel Xeon).", "the T-matrix, and the Boltzmann equation in phono3py, 3 runs: 320 to 476 s each on 16 vCPUs (AMD EPYC, Intel Xeon).", "the scattering's phase shifts, for any resonances, 3 runs: 83 to 116 s each on 16 vCPUs (AMD EPYC, Intel Xeon).", "HSE06 relaxation in VASP (64 atoms): 398 s on 16 vCPUs (AMD EPYC).", "HSE06 single point, with the orbitals' phases, in VASP (64 atoms): 154 s on 16 vCPUs (Intel Xeon).", "HSE06 force constants in VASP (64 atoms): 1,506 s on 16 vCPUs (Intel Xeon).", "PBEsol relaxation in VASP, 2 runs (64 atoms): 80 to 119 s each on 16 vCPUs (AMD EPYC, Intel Xeon).", "PBEsol force constants in VASP (64 atoms): 335 s on 16 vCPUs (AMD EPYC)."]}